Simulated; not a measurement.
{"formula": "Mg2Pt9Zn", "space_group": "P4/mmm", "property": "plasma frequency and Fermi velocity", "method": {"name": "r²SCAN", "program": "The DFT code and BoltzTraP2 26.3.1", "known_error": "In our tests on 28 metals, its plasma frequencies missed the measured ones by 13% in the median and were mostly too high, most of all in the magnets Fe and FeSn, at 1.7 and 2.6 times the measured."}, "notes": ["BoltzTraP2 interpolated the bands from 5000 irreducible k-points. The sums over the Fermi surface are at 300 K, without spin–orbit coupling. The plasma frequency is Drude's, unscreened. All electrons are taken to have one mean free path λ, which isn't calculated. Correlations that make electrons heavier are left out."], "values": {"plasma_frequency_eV": 5.76, "rms_fermi_velocity_1e5_m_per_s": 4.49, "resistivity_times_mean_free_path_1e-16_ohm_m2": 7.56, "lowest_plasma_frequency_eV": 5.28, "highest_plasma_frequency_eV": 5.99, "resistivity_times_mean_free_path_along_best_axis_1e-16_ohm_m2": 7.08, "resistivity_times_mean_free_path_along_worst_axis_1e-16_ohm_m2": 8.74}, "structure": {"cell": {"a": 3.918, "c": 11.749}, "sites": [["Mg", "2g", 0, 0, 0.3314], ["Pt", "1c", 0.5, 0.5, 0], ["Pt", "2e", 0, 0.5, 0.5], ["Pt", "2h", 0.5, 0.5, 0.3325], ["Pt", "4i", 0, 0.5, 0.164], ["Zn", "1a", 0, 0, 0]], "relaxed_in": "r²SCAN", "starting_structure": "a calculated one from the Alexandria database"}, "ground_state": {"method": "r²SCAN", "program": "dft", "energy_above_hull_meV_per_atom": 0, "magnetic_order": "none"}, "notes_on_the_results": {"notes": ["The plasma frequency is 5.99 eV in the ab plane and 5.28 along c, with a root mean square of 5.76. On their own k-mesh, these sums have 0.95 states per eV and atom at the Fermi level.", "The resistivity times λ is 7.08 × 10⁻¹⁶ Ω m² in the ab plane and 8.74 along c, with a harmonic mean of 7.56."]}, "run_times": {"this_property": ["r²SCAN single point with band energies (12 atoms, 256 k-points, bands at 56 k-points): 23 s on 4 vCPUs (AMD EPYC).", "r²SCAN single point with band energies, 17 runs (12 atoms, 256 k-points): from 11 s (bands at 126 k-points) to 30 s (bands at 833 k-points) on 16 vCPUs (AMD EPYC), summing to 6.4 min.", "BoltzTraP2, band interpolation and Boltzmann transport, 5 runs (12 atoms): from 5 s (13 bands, 56 irreducible k-points) to 29 s (12 bands, 1,800 irreducible k-points) on 4 vCPUs (AMD EPYC), summing to 60 s.", "BoltzTraP2, band interpolation and Boltzmann transport (12 atoms, 13 bands, 5,000 irreducible k-points): 2.2 min on 32 vCPUs (AMD EPYC).", "Together these used 3.0 vCPU-hours."]}}